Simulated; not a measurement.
{"formula": "TbBS3", "space_group": "Pna2_1", "property": "electric field gradients and quadrupole couplings", "method": {"name": "r²SCAN", "program": "our DFT code", "known_error": "In our tests on 74 crystals, 83 quadrupole couplings of various elements lay typically 10% from the measured ones, and within 25% four times in five, though small ones can be far off."}, "notes": ["The gradients are for atoms at rest. Vzz is the tensor's principal value of largest size. A coupling is the size of eQVzz/h, for the isotope's tabulated quadrupole moment Q (Stone, IAEA, INDC(NDS)-0833, 2021). A site's number counts its element's sites in the structure's order.", "Any hyperfine field from the 4f moments of Tb is left out.", "The remaining notes are on the crystal's structure and ground state.", "Tb is calculated as trivalent, with its 4f electrons held in the core, so their moment and levels are left out. Its PAW file is pslibrary's, regenerated with an added f projector that was set by agreement with VASP.", "The gap in r²SCAN is usually too narrow, but the 4f levels that are left out, above all Pr's and Tb's, can really lie inside a wide gap, and make the real one narrower still."], "values": {"sites": {"Tb": {"Vzz_1e21_V_per_m2": null}, "B": {"Vzz_1e21_V_per_m2": 2.6, "asymmetry": 0.1, "Vzz_axis": "at 86° to its shortest bond (to S)", "isotope": "11B", "quadrupole_coupling_size_MHz": 2.55, "highest_NQR_line_MHz": 1.28}, "S1": {"Vzz_1e21_V_per_m2": -9.12, "asymmetry": 0.74, "isotope": "33S", "quadrupole_coupling_size_MHz": 15.3, "highest_NQR_line_MHz": 8.33}, "S2": {"Vzz_1e21_V_per_m2": 7.62, "asymmetry": 0.64, "isotope": "33S", "quadrupole_coupling_size_MHz": 12.8, "highest_NQR_line_MHz": 6.81}, "S3": {"Vzz_1e21_V_per_m2": 7.15, "asymmetry": 0.36, "isotope": "33S", "quadrupole_coupling_size_MHz": 12.0, "highest_NQR_line_MHz": 6.13}}}, "structure": {"cell": {"a": 7.192, "b": 6.145, "c": 8.729}, "sites": [["Tb", "4a", 0.1213, 0.0535, 0], ["B", "4a", 0.1419, 0.6022, 0.1679], ["S", "4a", 0.0088, 0.373, 0.5041], ["S", "4a", 0.1746, 0.8274, 0.3014], ["S", "4a", 0.2079, 0.8656, 0.6955]], "relaxed_in": "r²SCAN", "starting_structure": "a measured one from the Crystallography Open Database"}, "ground_state": {"method": "r²SCAN", "program": "our DFT code", "energy_above_hull_meV_per_atom": 15, "magnetic_order_without_4f_moments": "none"}, "notes_on_the_results": {"notes": ["In 10²¹ V/m², Vzz comes out as +7.89 (asymmetry 0.71) at Tb. That isn't given as a value, since the 4f electrons are frozen as a round shell, which leaves out their own gradient.", "Among the atoms of B, Vzz lies along 4 different directions.", "By Löwdin's projections, B's p orbital along the axis of Vzz holds 0.59 electrons, and the two across it 0.84 each on average. These counts move charge from anions to cations, so they compare only between sites with like neighbours, and to about 0.03 electron. In our tests such counts followed large changes of a gradient, but not always those of about 10%."]}, "run_times": {"this_property": ["Our DFT code, r²SCAN single point with electric field gradients (20 atoms, 120 k-points): 51 s on 4 vCPUs (Intel Xeon).", "Our DFT code, r²SCAN single point (20 atoms, 120 k-points): 70 s on 4 vCPUs (Intel Xeon).", "Together these used 8.1 vCPU-minutes."]}}